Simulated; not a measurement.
{"formula": "Ti2RuPdSb2", "space_group": "I-42d", "property": "Raman spectrum", "method": {"name": "harmonic modes at Γ, from force constants, Born charges and Raman tensors by perturbation theory in r²SCAN, with Placzek's formula for a powder's areas at 532 nm and 300 K, off resonance", "program": "The DFT code, with our own scripts for the modes, their symmetries and their areas", "known_error": "In our tests on 40 insulators, half of 110 measured Raman lines were met within 1.4%, and nine in ten within 7%; the line of largest area was the one that is measured strongest in 8 of 10 crystals (whose spectra we took from memory), and no efficiency was set against a measured one."}, "notes": ["Strongest means of largest area. Widths aren't calculated, and a narrow line may stand taller.", "Only a few kinds of bond are examined in naming a mode's motion, so it may also stretch others.", "Stability away from Γ wasn't calculated.", "The values leave out spin–orbit coupling."], "caution": "Some of these results are doubtful; see the notes after them.", "structure": {"cell": {"a": 6.149, "c": 12.252}, "sites": [["Ti", "8d", 0.239, 0.25, 0.125], ["Ru", "4a", 0, 0, 0], ["Pd", "4b", 0, 0, 0.5], ["Sb", "8d", 0.7522, 0.25, 0.125]], "relaxed_in": "r²SCAN", "starting_structure": "a calculated one from the Open Quantum Materials Database"}, "values": {"lines_allowed_by_symmetry": 20, "strongest_line_cm-1": 211, "strongest_line_percent_of_area": 30, "strongest_line_efficiency_1e-9_per_cm_per_sr": 5100, "total_efficiency_1e-9_per_cm_per_sr": 17000, "lines": [{"frequency_cm-1": 102, "symmetry": "E", "area_percent_of_strongest": 3, "kinetic_energy_and_motion": "Sb 56%, Pd 26%"}, {"frequency_cm-1": 102, "symmetry": "B2", "area_percent_of_strongest": 22, "kinetic_energy_and_motion": "Sb 55%, Ru 21%, Pd 20%"}, {"frequency_cm-1": 107, "symmetry": "B1", "area_percent_of_strongest": 3, "kinetic_energy_and_motion": "Sb 55%, Pd 28%"}, {"frequency_cm-1": 124, "symmetry": "E", "area_percent_of_strongest": 7, "kinetic_energy_and_motion": "Sb 63%, Pd 19%, Ru 17%"}, {"frequency_cm-1": 136, "symmetry": "A1", "area_percent_of_strongest": "<1", "kinetic_energy_and_motion": "Sb 80%, Ti 20%"}, {"frequency_cm-1": 168, "symmetry": "E", "area_percent_of_strongest": 1, "kinetic_energy_and_motion": "Pd 69%, Ru 20%; stretches Pd–Sb"}, {"frequency_cm-1": 174, "symmetry": "B1", "area_percent_of_strongest": "<1", "kinetic_energy_and_motion": "Pd 54%, Ti 28%, Sb 18%; stretches Pd–Sb"}, {"frequency_cm-1": 178, "symmetry": "B2", "area_percent_of_strongest": 5, "kinetic_energy_and_motion": "Pd 42%, Ti 33%, Sb 20%; stretches Pd–Sb"}, {"frequency_cm-1": 190, "symmetry": "E", "area_percent_of_strongest": "<1", "kinetic_energy_and_motion": "Ru 31%, Pd 29%, Sb 25%; stretches Pd–Sb"}, {"frequency_cm-1": 197, "symmetry": "E", "area_percent_of_strongest": 16, "kinetic_energy_and_motion": "Sb 47%, Ru 19%, Ti 18%; stretches Pd–Sb and Ru–Sb"}, {"frequency_cm-1": 203, "symmetry": "B2", "area_percent_of_strongest": 28, "kinetic_energy_and_motion": "Sb 50%, Ti 31%, Ru 17%; stretches Ru–Sb"}, {"frequency_cm-1": 211, "symmetry": "E", "area_percent_of_strongest": 100, "kinetic_energy_and_motion": "Ti 60%, Sb 20%"}, {"frequency_cm-1": 212, "symmetry": "B1", "area_percent_of_strongest": "<1", "kinetic_energy_and_motion": "Ru 76%; stretches Ru–Sb"}, {"frequency_cm-1": 223, "symmetry": "E", "area_percent_of_strongest": 30, "kinetic_energy_and_motion": "Ti 45%, Ru 35%; stretches Ru–Sb"}, {"frequency_cm-1": 224, "symmetry": "B2", "area_percent_of_strongest": 27, "kinetic_energy_and_motion": "Ti 50%, Ru 38%; stretches Ru–Sb"}, {"frequency_cm-1": 241, "symmetry": "E", "area_percent_of_strongest": 19, "kinetic_energy_and_motion": "Ti 70%"}, {"frequency_cm-1": 243, "symmetry": "B2", "area_percent_of_strongest": 4, "kinetic_energy_and_motion": "Ti 64%, Sb 23%"}, {"frequency_cm-1": 243, "symmetry": "E", "area_percent_of_strongest": 36, "kinetic_energy_and_motion": "Ti 63%, Ru 23%"}, {"frequency_cm-1": 244, "symmetry": "B1", "area_percent_of_strongest": 5, "kinetic_energy_and_motion": "Ti 58%, Sb 26%"}, {"frequency_cm-1": 263, "symmetry": "A1", "area_percent_of_strongest": 22, "kinetic_energy_and_motion": "Ti 80%, Sb 20%"}], "optical_modes_by_where_symmetry_allows_them": {"Raman": "2A1 + 4B1", "Raman and infrared": "5B2 + 9E", "neither Raman nor infrared": "4A2"}, "mean_electronic_permittivity": 19.21}, "ground_state": {"method": "r²SCAN", "program": "dft", "energy_above_hull_meV_per_atom": 0, "magnetic_order": "none"}, "notes_on_the_results": {"notes": ["With a least direct gap of only 0.93 eV in r²SCAN, the Raman strengths are rough, and in our test a gap of 1.2 eV gave ZnO the wrong strongest line. They grow fast as a gap narrows, so any error in the gap shows in them, and a laser of 2.33 eV that is near the real gap, or above it, gives other strengths, by resonance.", "Polar modes are given at their transverse frequencies, with only the Raman area that is scattered within about 15 cm⁻¹ of those. Their longitudinal and oblique waves scatter at other frequencies, up to 281 cm⁻¹, and are left out of the lines, the total and the shares.", "The remaining notes are on the crystal's structure and ground state.", "Without spin–orbit coupling, a narrow gap in r²SCAN of a compound of Sb, Te, Hg or Tl can be too wide as well as too narrow."]}, "run_times": {"this_property": ["r²SCAN DFPT Γ-point phonons, permittivity and Born charges with their ground state (12 atoms, 5×5×5 k-mesh, further k-points of its own for the field's response): 79 s on 16 vCPUs (Intel Xeon).", "r²SCAN DFPT Raman tensors and χ⁽²⁾ with their ground state (12 atoms, 4×4×4 k-mesh, 5×5×5 k-mesh for the density and further k-points of its own for the field's response): 3.0 min on 16 vCPUs (Intel Xeon).", "Together these used 69 vCPU-minutes."]}}